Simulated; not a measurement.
{"series": "On β-ZrF₄(100) with one added ZrF₄ unit, SiCl₄ hands one Cl after another to one Zr atom", "what_changes": "the number that the atom has already", "about": "These values are gathered from the members' own records, and the series may have further members that aren't given here. A pair of members is compared in the methods that have both. The methods disagree on it if two put it in opposite orders, each by more than any stated margin, and it's otherwise too close to tell if one is within that margin. Signs are counted likewise. A percentage is null where the mean size is within the margin. Agreement between methods doesn't show that they're right.", "quantities": [{"quantity": "the barrier from the lowest earlier minimum on the surface to the saddle, in eV", "methods_and_checks": ["A model of a step in thermal atomic layer etching. Materials and reagents are varied systematically, so this pair needn't be a known or workable etch. A star marks what is bound to the surface. Each gas is the one written molecule, though some would condense or form dimers, as those of Al and Ga do strongly. Plane-wave PAW DFT on slabs in the DFT code, with no zero-point terms. A learned potential proposed the structures, r²SCAN+rVV10 converged them, and any other method is a single point on those. This sort missed our check against the temperatures at which chlorosilanes begin to exchange Cl for F on fluoride powders, which tests only an order. Over 14 cases, the path's highest point over the free reagent in r²SCAN+rVV10 put 16 of 22 like pairs (73%) in the measured order, where the mark was 75% and chance gives 50%. No other reagent or sort of surface was tested. Si(CH₃)₄, which doesn't react, lay above SiCl₄ on 5 of the 5 fluorides that have both values, where the mark was 5 of 6. No single step's measured barrier was found. RPBE has no dispersion term, so can put a state that dispersion binds, as it does a large adsorbed molecule, far too high. The methods' agreement is therefore also counted without it. A search with twice the effort and another seed led DFT to a highest saddle or a product over 0.1 eV lower in 8 of 28 repeated cases (by up to 1.19 eV), and to another sort of outcome in 3. On bare oxides alone, it found a lower one in 4 of 7. "], "members": [{"member": "0", "note": "F* + SiCl₄ → Cl* + SiFCl₃. Si goes to a terminal F of the same Zr atom. Its starting surface lies 0.1 eV above its lowest form. Its own record lists a doubt. It counts from the gas bound at another site.", "r²SCAN+rVV10": 0.76, "HSE06-D3(BJ)": 0.76, "rev-vdW-DF2": 0.7, "RPBE": 0.31, "ωB97M-V": 0.84}, {"member": "1", "note": "F* + SiCl₄ → Cl* + SiFCl₃. Si goes to a terminal F of the same Zr atom. Its starting surface lies 0.1 eV above its lowest form.", "r²SCAN+rVV10": 0.74, "HSE06-D3(BJ)": 0.74, "rev-vdW-DF2": 0.67, "RPBE": 0.48, "ωB97M-V": 0.79}, {"member": "2", "note": "F* + SiCl₄ → Cl* + SiFCl₃. Si goes to a terminal F that isn't bonded to that Zr atom. In r²SCAN+rVV10 this path's own products lie 0.2 eV above the saddle. The forms with several ligands are from one search alone. Its own record lists a doubt.", "r²SCAN+rVV10": 0.78, "HSE06-D3(BJ)": 0.79, "rev-vdW-DF2": 0.82, "RPBE": 1.15, "ωB97M-V": 0.79}], "agreement": {"margin": 0.03, "all methods but RPBE": {"on_each_member's_sign": {"agree": 3, "disagree": 0}, "on_each_pair's_order": {"agree": 0, "disagree": 1, "too_close_to_tell": 2}}, "all methods": {"on_each_member's_sign": {"agree": 3, "disagree": 0}, "on_each_pair's_order": {"agree": 0, "disagree": 2, "too_close_to_tell": 1}}, "HSE06-D3(BJ) against r²SCAN+rVV10": {"on_each_member's_sign": {"agree": 3, "disagree": 0}, "on_each_pair's_order": {"agree": 1, "disagree": 0, "too_close_to_tell": 2}, "mean_difference": 0.00333, "mean_absolute_difference_as_percent_of_the_mean_size": 0.4, "mean_absolute_difference_in_changes_between_members_as_percent_of_their_mean_size": null}, "rev-vdW-DF2 against r²SCAN+rVV10": {"on_each_member's_sign": {"agree": 3, "disagree": 0}, "on_each_pair's_order": {"agree": 1, "disagree": 0, "too_close_to_tell": 2}, "mean_difference": -0.03, "mean_absolute_difference_as_percent_of_the_mean_size": 7.5, "mean_absolute_difference_in_changes_between_members_as_percent_of_their_mean_size": null}, "ωB97M-V against r²SCAN+rVV10": {"on_each_member's_sign": {"agree": 3, "disagree": 0}, "on_each_pair's_order": {"agree": 0, "disagree": 0, "too_close_to_tell": 3}, "mean_difference": 0.0467, "mean_absolute_difference_as_percent_of_the_mean_size": 6.1, "mean_absolute_difference_in_changes_between_members_as_percent_of_their_mean_size": null}, "RPBE against r²SCAN+rVV10": {"on_each_member's_sign": {"agree": 3, "disagree": 0}, "on_each_pair's_order": {"agree": 1, "disagree": 0, "too_close_to_tell": 2}, "mean_difference": -0.113, "mean_absolute_difference_as_percent_of_the_mean_size": 47.4, "mean_absolute_difference_in_changes_between_members_as_percent_of_their_mean_size": null}}}, {"quantity": "the largest rise on the whole way from the reactants to the products, any desorption included, in eV", "methods_and_checks": ["A model of a step in thermal atomic layer etching. Materials and reagents are varied systematically, so this pair needn't be a known or workable etch. A star marks what is bound to the surface. Each gas is the one written molecule, though some would condense or form dimers, as those of Al and Ga do strongly. Plane-wave PAW DFT on slabs in the DFT code, with no zero-point terms. A learned potential proposed the structures, r²SCAN+rVV10 converged them, and any other method is a single point on those. This sort missed our check against the temperatures at which chlorosilanes begin to exchange Cl for F on fluoride powders, which tests only an order. Over 14 cases, the path's highest point over the free reagent in r²SCAN+rVV10 put 16 of 22 like pairs (73%) in the measured order, where the mark was 75% and chance gives 50%. No other reagent or sort of surface was tested. Si(CH₃)₄, which doesn't react, lay above SiCl₄ on 5 of the 5 fluorides that have both values, where the mark was 5 of 6. No single step's measured barrier was found. RPBE has no dispersion term, so can put a state that dispersion binds, as it does a large adsorbed molecule, far too high. The methods' agreement is therefore also counted without it. A search with twice the effort and another seed led DFT to a highest saddle or a product over 0.1 eV lower in 8 of 28 repeated cases (by up to 1.19 eV), and to another sort of outcome in 3. On bare oxides alone, it found a lower one in 4 of 7. "], "members": [{"member": "0", "note": "F* + SiCl₄ → Cl* + SiFCl₃. Si goes to a terminal F of the same Zr atom. Its starting surface lies 0.1 eV above its lowest form. Its own record lists a doubt. It counts from the gas bound at another site.", "r²SCAN+rVV10": 0.76, "HSE06-D3(BJ)": 0.76, "rev-vdW-DF2": 0.7, "RPBE": 1.04, "ωB97M-V": 0.84}, {"member": "1", "note": "F* + SiCl₄ → Cl* + SiFCl₃. Si goes to a terminal F of the same Zr atom. Its starting surface lies 0.1 eV above its lowest form.", "r²SCAN+rVV10": 0.74, "HSE06-D3(BJ)": 0.74, "rev-vdW-DF2": 0.67, "RPBE": 1.22, "ωB97M-V": 0.79}, {"member": "2", "note": "F* + SiCl₄ → Cl* + SiFCl₃. Si goes to a terminal F that isn't bonded to that Zr atom. In r²SCAN+rVV10 this path's own products lie 0.2 eV above the saddle. The forms with several ligands are from one search alone. Its path ends far above the lowest product."}], "agreement": {"margin": 0.03, "all methods but RPBE": {"on_each_member's_sign": {"agree": 2, "disagree": 0}, "on_each_pair's_order": {"agree": 0, "disagree": 0, "too_close_to_tell": 1}}, "all methods": {"on_each_member's_sign": {"agree": 2, "disagree": 0}, "on_each_pair's_order": {"agree": 0, "disagree": 1}}, "HSE06-D3(BJ) against r²SCAN+rVV10": {"on_each_member's_sign": {"agree": 2, "disagree": 0}, "on_each_pair's_order": {"agree": 0, "disagree": 0, "too_close_to_tell": 1}, "mean_difference": 0.0, "mean_absolute_difference_as_percent_of_the_mean_size": 0.0, "mean_absolute_difference_in_changes_between_members_as_percent_of_their_mean_size": null}, "rev-vdW-DF2 against r²SCAN+rVV10": {"on_each_member's_sign": {"agree": 2, "disagree": 0}, "on_each_pair's_order": {"agree": 0, "disagree": 0, "too_close_to_tell": 1}, "mean_difference": -0.065, "mean_absolute_difference_as_percent_of_the_mean_size": 8.7, "mean_absolute_difference_in_changes_between_members_as_percent_of_their_mean_size": null}, "ωB97M-V against r²SCAN+rVV10": {"on_each_member's_sign": {"agree": 2, "disagree": 0}, "on_each_pair's_order": {"agree": 0, "disagree": 0, "too_close_to_tell": 1}, "mean_difference": 0.065, "mean_absolute_difference_as_percent_of_the_mean_size": 8.7, "mean_absolute_difference_in_changes_between_members_as_percent_of_their_mean_size": null}, "RPBE against r²SCAN+rVV10": {"on_each_member's_sign": {"agree": 2, "disagree": 0}, "on_each_pair's_order": {"agree": 0, "disagree": 0, "too_close_to_tell": 1}, "mean_difference": 0.38, "mean_absolute_difference_as_percent_of_the_mean_size": 50.7, "mean_absolute_difference_in_changes_between_members_as_percent_of_their_mean_size": null}}}, {"quantity": "the saddle's energy from the gas, in eV", "methods_and_checks": ["A model of a step in thermal atomic layer etching. Materials and reagents are varied systematically, so this pair needn't be a known or workable etch. A star marks what is bound to the surface. Each gas is the one written molecule, though some would condense or form dimers, as those of Al and Ga do strongly. Plane-wave PAW DFT on slabs in the DFT code, with no zero-point terms. A learned potential proposed the structures, r²SCAN+rVV10 converged them, and any other method is a single point on those. This sort missed our check against the temperatures at which chlorosilanes begin to exchange Cl for F on fluoride powders, which tests only an order. Over 14 cases, the path's highest point over the free reagent in r²SCAN+rVV10 put 16 of 22 like pairs (73%) in the measured order, where the mark was 75% and chance gives 50%. No other reagent or sort of surface was tested. Si(CH₃)₄, which doesn't react, lay above SiCl₄ on 5 of the 5 fluorides that have both values, where the mark was 5 of 6. No single step's measured barrier was found. RPBE has no dispersion term, so can put a state that dispersion binds, as it does a large adsorbed molecule, far too high. The methods' agreement is therefore also counted without it. A search with twice the effort and another seed led DFT to a highest saddle or a product over 0.1 eV lower in 8 of 28 repeated cases (by up to 1.19 eV), and to another sort of outcome in 3. On bare oxides alone, it found a lower one in 4 of 7. "], "members": [{"member": "0", "note": "F* + SiCl₄ → Cl* + SiFCl₃. Si goes to a terminal F of the same Zr atom. Its starting surface lies 0.1 eV above its lowest form. Its own record lists a doubt.", "r²SCAN+rVV10": 0.17, "HSE06-D3(BJ)": 0.2, "rev-vdW-DF2": 0.32, "RPBE": 1.04, "ωB97M-V": 0.21}, {"member": "1", "note": "F* + SiCl₄ → Cl* + SiFCl₃. Si goes to a terminal F of the same Zr atom. Its starting surface lies 0.1 eV above its lowest form.", "r²SCAN+rVV10": 0.14, "HSE06-D3(BJ)": 0.16, "rev-vdW-DF2": 0.29, "RPBE": 1.22, "ωB97M-V": 0.16}, {"member": "2", "note": "F* + SiCl₄ → Cl* + SiFCl₃. Si goes to a terminal F that isn't bonded to that Zr atom. In r²SCAN+rVV10 this path's own products lie 0.2 eV above the saddle. The forms with several ligands are from one search alone. Its own record lists a doubt.", "r²SCAN+rVV10": 0.18, "HSE06-D3(BJ)": 0.21, "rev-vdW-DF2": 0.44, "RPBE": 1.92, "ωB97M-V": 0.15}], "agreement": {"margin": 0.03, "all methods but RPBE": {"on_each_member's_sign": {"agree": 3, "disagree": 0}, "on_each_pair's_order": {"agree": 0, "disagree": 1, "too_close_to_tell": 2}}, "all methods": {"on_each_member's_sign": {"agree": 3, "disagree": 0}, "on_each_pair's_order": {"agree": 0, "disagree": 2, "too_close_to_tell": 1}}, "HSE06-D3(BJ) against r²SCAN+rVV10": {"on_each_member's_sign": {"agree": 3, "disagree": 0}, "on_each_pair's_order": {"agree": 1, "disagree": 0, "too_close_to_tell": 2}, "mean_difference": 0.0267, "mean_absolute_difference_as_percent_of_the_mean_size": 16.3, "mean_absolute_difference_in_changes_between_members_as_percent_of_their_mean_size": null}, "rev-vdW-DF2 against r²SCAN+rVV10": {"on_each_member's_sign": {"agree": 3, "disagree": 0}, "on_each_pair's_order": {"agree": 1, "disagree": 0, "too_close_to_tell": 2}, "mean_difference": 0.187, "mean_absolute_difference_as_percent_of_the_mean_size": 114.3, "mean_absolute_difference_in_changes_between_members_as_percent_of_their_mean_size": null}, "ωB97M-V against r²SCAN+rVV10": {"on_each_member's_sign": {"agree": 3, "disagree": 0}, "on_each_pair's_order": {"agree": 0, "disagree": 0, "too_close_to_tell": 3}, "mean_difference": 0.01, "mean_absolute_difference_as_percent_of_the_mean_size": 18.4, "mean_absolute_difference_in_changes_between_members_as_percent_of_their_mean_size": null}, "RPBE against r²SCAN+rVV10": {"on_each_member's_sign": {"agree": 3, "disagree": 0}, "on_each_pair's_order": {"agree": 1, "disagree": 0, "too_close_to_tell": 2}, "mean_difference": 1.23, "mean_absolute_difference_as_percent_of_the_mean_size": 753.1, "mean_absolute_difference_in_changes_between_members_as_percent_of_their_mean_size": null}}}, {"quantity": "the adsorption energy, in eV", "methods_and_checks": ["A model of a step in thermal atomic layer etching. Materials and reagents are varied systematically, so this pair needn't be a known or workable etch. A star marks what is bound to the surface. Each gas is the one written molecule, though some would condense or form dimers, as those of Al and Ga do strongly. Plane-wave PAW DFT on slabs in the DFT code, with no zero-point terms. A learned potential proposed the structures, r²SCAN+rVV10 converged them, and any other method is a single point on those. This sort missed our check against the temperatures at which chlorosilanes begin to exchange Cl for F on fluoride powders, which tests only an order. Over 14 cases, the path's highest point over the free reagent in r²SCAN+rVV10 put 16 of 22 like pairs (73%) in the measured order, where the mark was 75% and chance gives 50%. No other reagent or sort of surface was tested. Si(CH₃)₄, which doesn't react, lay above SiCl₄ on 5 of the 5 fluorides that have both values, where the mark was 5 of 6. No single step's measured barrier was found. RPBE has no dispersion term, so can put a state that dispersion binds, as it does a large adsorbed molecule, far too high. The methods' agreement is therefore also counted without it. A search with twice the effort and another seed led DFT to a highest saddle or a product over 0.1 eV lower in 8 of 28 repeated cases (by up to 1.19 eV), and to another sort of outcome in 3. On bare oxides alone, it found a lower one in 4 of 7. "], "members": [{"member": "0", "note": "F* + SiCl₄ → Cl* + SiFCl₃. Its starting surface lies 0.1 eV above its lowest form. Its own record lists a doubt.", "r²SCAN+rVV10": -0.6, "HSE06-D3(BJ)": -0.56, "rev-vdW-DF2": -0.38, "RPBE": 0.72, "ωB97M-V": -0.62}, {"member": "1", "note": "F* + SiCl₄ → Cl* + SiFCl₃. Its starting surface lies 0.1 eV above its lowest form.", "r²SCAN+rVV10": -0.6, "HSE06-D3(BJ)": -0.58, "rev-vdW-DF2": -0.38, "RPBE": 0.73, "ωB97M-V": -0.63}, {"member": "2", "note": "F* + SiCl₄ → Cl* + SiFCl₃. The forms with several ligands are from one search alone. Its own record lists a doubt.", "r²SCAN+rVV10": -0.6, "HSE06-D3(BJ)": -0.59, "rev-vdW-DF2": -0.39, "RPBE": 0.77, "ωB97M-V": -0.64}], "agreement": {"margin": 0.03, "all methods but RPBE": {"on_each_member's_sign": {"agree": 3, "disagree": 0}, "on_each_pair's_order": {"agree": 0, "disagree": 0, "too_close_to_tell": 3}}, "all methods": {"on_each_member's_sign": {"agree": 0, "disagree": 3}, "on_each_pair's_order": {"agree": 0, "disagree": 0, "too_close_to_tell": 3}}, "HSE06-D3(BJ) against r²SCAN+rVV10": {"on_each_member's_sign": {"agree": 3, "disagree": 0}, "on_each_pair's_order": {"agree": 0, "disagree": 0, "too_close_to_tell": 3}, "mean_difference": 0.0233, "mean_absolute_difference_as_percent_of_the_mean_size": 3.9, "mean_absolute_difference_in_changes_between_members_as_percent_of_their_mean_size": null}, "rev-vdW-DF2 against r²SCAN+rVV10": {"on_each_member's_sign": {"agree": 3, "disagree": 0}, "on_each_pair's_order": {"agree": 0, "disagree": 0, "too_close_to_tell": 3}, "mean_difference": 0.217, "mean_absolute_difference_as_percent_of_the_mean_size": 36.1, "mean_absolute_difference_in_changes_between_members_as_percent_of_their_mean_size": null}, "ωB97M-V against r²SCAN+rVV10": {"on_each_member's_sign": {"agree": 3, "disagree": 0}, "on_each_pair's_order": {"agree": 0, "disagree": 0, "too_close_to_tell": 3}, "mean_difference": -0.03, "mean_absolute_difference_as_percent_of_the_mean_size": 5.0, "mean_absolute_difference_in_changes_between_members_as_percent_of_their_mean_size": null}, "RPBE against r²SCAN+rVV10": {"on_each_member's_sign": {"agree": 0, "disagree": 3}, "on_each_pair's_order": {"agree": 0, "disagree": 0, "too_close_to_tell": 3}, "mean_difference": 1.34, "mean_absolute_difference_as_percent_of_the_mean_size": 223.3, "mean_absolute_difference_in_changes_between_members_as_percent_of_their_mean_size": null}}}, {"quantity": "the reaction energy, in eV", "methods_and_checks": ["A model of a step in thermal atomic layer etching. Materials and reagents are varied systematically, so this pair needn't be a known or workable etch. A star marks what is bound to the surface. Each gas is the one written molecule, though some would condense or form dimers, as those of Al and Ga do strongly. Plane-wave PAW DFT on slabs in the DFT code, with no zero-point terms. A learned potential proposed the structures, r²SCAN+rVV10 converged them, and any other method is a single point on those. This sort missed our check against the temperatures at which chlorosilanes begin to exchange Cl for F on fluoride powders, which tests only an order. Over 14 cases, the path's highest point over the free reagent in r²SCAN+rVV10 put 16 of 22 like pairs (73%) in the measured order, where the mark was 75% and chance gives 50%. No other reagent or sort of surface was tested. Si(CH₃)₄, which doesn't react, lay above SiCl₄ on 5 of the 5 fluorides that have both values, where the mark was 5 of 6. No single step's measured barrier was found. RPBE has no dispersion term, so can put a state that dispersion binds, as it does a large adsorbed molecule, far too high. The methods' agreement is therefore also counted without it. A search with twice the effort and another seed led DFT to a highest saddle or a product over 0.1 eV lower in 8 of 28 repeated cases (by up to 1.19 eV), and to another sort of outcome in 3. On bare oxides alone, it found a lower one in 4 of 7. "], "members": [{"member": "0", "note": "F* + SiCl₄ → Cl* + SiFCl₃. The surfaces before and after are each in the lowest form that was found with the ligand on that atom, and not the path's own. Any moves count from a rebuilt surface, 0.06 eV below the prepared one in r²SCAN+rVV10, in which the Zr atom has 6 F as neighbours. r²SCAN+rVV10 chose those forms, and in rev-vdW-DF2, RPBE and HSE06-D3(BJ) the path's own starting surface is lower, and in rev-vdW-DF2, RPBE and HSE06-D3(BJ) the path's own product is lower. Its own record lists a doubt.", "r²SCAN+rVV10": -0.29, "rev-vdW-DF2": -0.2, "RPBE": -0.14, "HSE06-D3(BJ)": -0.25, "ωB97M-V": -0.24}, {"member": "1", "note": "F* + SiCl₄ → Cl* + SiFCl₃. The surfaces before and after are each in the lowest form that was found with the ligand on that atom, and not the path's own. r²SCAN+rVV10 chose those forms, and in rev-vdW-DF2, RPBE and HSE06-D3(BJ) the path's own starting surface is lower.", "r²SCAN+rVV10": -0.18, "rev-vdW-DF2": -0.29, "RPBE": -0.7, "HSE06-D3(BJ)": -0.32, "ωB97M-V": -0.14}, {"member": "2", "note": "F* + SiCl₄ → Cl* + SiFCl₃. The forms with several ligands are from one search alone. The surface after is in the lowest form that was found with the ligand on that atom, and not the path's own. Its own record lists a doubt.", "r²SCAN+rVV10": -0.25, "rev-vdW-DF2": -0.23, "RPBE": -0.15, "HSE06-D3(BJ)": -0.3, "ωB97M-V": -0.23}], "agreement": {"margin": 0.03, "all methods but RPBE": {"on_each_member's_sign": {"agree": 3, "disagree": 0}, "on_each_pair's_order": {"agree": 0, "disagree": 3}}, "all methods": {"on_each_member's_sign": {"agree": 3, "disagree": 0}, "on_each_pair's_order": {"agree": 0, "disagree": 3}}, "rev-vdW-DF2 against r²SCAN+rVV10": {"on_each_member's_sign": {"agree": 3, "disagree": 0}, "on_each_pair's_order": {"agree": 0, "disagree": 2, "too_close_to_tell": 1}, "mean_difference": 0.0, "mean_absolute_difference_as_percent_of_the_mean_size": 30.6, "mean_absolute_difference_in_changes_between_members_as_percent_of_their_mean_size": 181.8}, "HSE06-D3(BJ) against r²SCAN+rVV10": {"on_each_member's_sign": {"agree": 3, "disagree": 0}, "on_each_pair's_order": {"agree": 0, "disagree": 2, "too_close_to_tell": 1}, "mean_difference": -0.05, "mean_absolute_difference_as_percent_of_the_mean_size": 31.9, "mean_absolute_difference_in_changes_between_members_as_percent_of_their_mean_size": 163.6}, "ωB97M-V against r²SCAN+rVV10": {"on_each_member's_sign": {"agree": 3, "disagree": 0}, "on_each_pair's_order": {"agree": 2, "disagree": 0, "too_close_to_tell": 1}, "mean_difference": 0.0367, "mean_absolute_difference_as_percent_of_the_mean_size": 15.3, "mean_absolute_difference_in_changes_between_members_as_percent_of_their_mean_size": 27.3}, "RPBE against r²SCAN+rVV10": {"on_each_member's_sign": {"agree": 3, "disagree": 0}, "on_each_pair's_order": {"agree": 0, "disagree": 2, "too_close_to_tell": 1}, "mean_difference": -0.09, "mean_absolute_difference_as_percent_of_the_mean_size": 106.9, "mean_absolute_difference_in_changes_between_members_as_percent_of_their_mean_size": 609.1}}}]}